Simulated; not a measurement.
{"formula": "TlSrO2Cl", "space_group": "P2_1/m", "property": "band gap", "method": {"name": "HSE06, without phonons or spin–orbit coupling, but for the values that name the coupling", "program": "dft", "known_error": "In our tests on 150 semiconductors to which it gave 1 to 4 eV, HSE06 missed the measured gap by 0.3 eV on average, and was up to about 1 eV too narrow in ionic ones."}, "notes": ["The change that spin–orbit coupling makes to the gap is from HSE06 made self-consistent with it.", "Coordinates of k are in the reciprocal axes of the conventional cell."], "caution": "The crystal's structure or ground state is in some doubt; see the notes after the results.", "values": {"band_gap_eV": 3.39, "gap_type": "indirect", "valence_top_at": "zone-boundary point k = (0, 0.5, 0)", "conduction_bottom_at": "Γ", "least_direct_gap_eV": 3.83, "least_direct_gap_at": "Γ", "band_gap_with_spin_orbit_eV": 3.39, "least_direct_gap_with_spin_orbit_eV": 3.84}, "structure": {"cell": {"a": 6.684, "b": 4.311, "c": 8.238, "beta": 95.95}, "sites": [["Tl", "2e", 0.059, 0.25, 0.1475], ["Sr", "2e", 0.2202, 0.25, 0.6154], ["Cl", "2e", 0.4568, 0.25, 0.3068], ["O", "2e", 0.0949, 0.25, 0.9029], ["O", "2e", 0.9695, 0.25, 0.3743]], "relaxed_in": "r²SCAN", "starting_structure": "a calculated one from the Alexandria database"}, "ground_state": {"method": "r²SCAN", "program": "dft", "energy_above_hull_meV_per_atom": 61, "band_gap_eV": 2.46, "band_gap_with_spin_orbit_eV": 2.47, "magnetic_order": "none"}, "notes_on_the_results": {"notes": ["The remaining notes are on the crystal's structure and ground state.", "Another structure of this formula, one from our own calculations in space group C2/m, lies 50 meV per atom below the crystal."]}, "run_times": {"this_property": ["HSE06 single point with band energies, 2 runs (10 atoms): 7 s (18 k-points, bands at 2 k-points) and 28 s (50 k-points, bands at 7 k-points) on 16 vCPUs (Intel Xeon).", "HSE06+SOC single point with band energies (10 atoms, 18 k-points, bands at 2 k-points): 44 s on 16 vCPUs (Intel Xeon).", "Together these used 21 vCPU-minutes."]}}